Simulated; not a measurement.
{"formula": "CaPd2Si2", "space_group": "I4/mmm", "property": "surface energy and work function", "of": {"face": "(1 0 1)", "termination": "half a plane of Ca, with Pd at 0.96 Å beneath it as cut"}, "method": {"name": "r²SCAN on a slab", "program": "dft", "known_error": "In our r²SCAN tests, work functions were 0.2 eV too low on average and up to 0.7 (37 faces of 16 crystals), and five elements' mean surface energies within 21% of measurement; compounds' are untested."}, "notes": ["The surface stress is rough: in our test on one face of a metal, it went from 0.8 to 1.9 N/m with the mesh and the thickness.", "The cut leaves half of one plane on each side, and a face that ends in a whole plane can have very different values.", "The cut breaks 17.8 Ca–Pd (3.24 Å), 17.8 Ca–Si (3.19 Å), 8.9 Pd–Pd (2.96 Å) and 8.9 Pd–Si (2.45 Å) bonds per nm², for the two new faces together.", "The slab is bare and stoichiometric. A learned potential (PET-OMat) chose its cut and starting positions, from which r²SCAN relaxed it. A reconstruction may have been missed, and no other thickness was tried."], "values": {"surface_energy_J_per_m2": 1.24, "work_function_eV": 2.89, "tensile_surface_stress_averaged_over_directions_N_per_m": 0.9, "outer_atoms_move_out_from_slab_middle_A": {"Ca": -0.2}}, "structure": {"cell": {"a": 4.189, "c": 9.892}, "sites": [["Ca", "2a", 0, 0, 0], ["Pd", "4d", 0, 0.5, 0.25], ["Si", "4e", 0, 0, 0.3792]], "relaxed_in": "r²SCAN", "starting_structure": "a calculated one from the Materials Project", "slab": {"atoms": 40, "thickness_A": 15.4, "surface_cell": {"a": 5.77, "b": 8.27, "gamma": 109.2}}}, "ground_state": {"method": "r²SCAN", "program": "dft", "energy_above_hull_meV_per_atom": 0, "magnetic_order": "none"}, "notes_on_the_results": {"notes": ["Another cut of this face gives 1.28 J/m², as the mean of its two sides."]}, "run_times": {"this_property": ["The learned potential PET-OMat, first guess at the structure, which DFT may not use (5 atoms): 10 s on 4 vCPUs (AMD EPYC).", "The learned potential PET-OMat, screening and relaxations of candidate slabs, 3 runs (at most 112 atoms): from 31 s (1 face) to 1.9 min (13 faces) on 16 vCPUs (AMD EPYC), summing to 3.0 min.", "r²SCAN relaxation in a fixed cell, 5 runs (cell with vacuum, 4 steps): from 56 s (15 atoms, 81 k-points) to 5.5 min (40 atoms, 35 k-points) on 16 vCPUs, summing to 14 min.", "r²SCAN single point, 6 runs: from 34 s (10 atoms, 1,274 k-points) to 2.9 min (40 atoms, 70 k-points, cell with vacuum) on 16 vCPUs, summing to 7.6 min.", "r²SCAN single point, 4 runs: from 39 s to 70 s (both of those: 5 atoms, 2,366 k-points) on 4 vCPUs (Intel Xeon), summing to 3.6 min.", "Together these used 6.7 vCPU-hours.", "These runs were for 5 cuts of its faces together."]}}